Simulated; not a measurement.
{"formula": "AgZnInSe3", "space_group": "Cm", "property": "point defect", "of": {"defect": "Al on Zn's site"}, "method": {"name": "HSE06 supercell at one k-point, with the atoms held where r²SCAN+rVV10 left them after a search in PBEsol, and corrected for its size", "program": "VASP 6.6.1, with our DFT code for the band gap and the permittivities, and pydefect 0.10.1 for the correction", "known_error": "Twenty donors' levels were 0.13 eV from measured ones on average, but the eight deeper than 0.1 eV were 0.3 off and the worst 1.2."}, "notes": ["Charges from +1 to −1 were calculated, in a supercell of 48 atoms whose images lie 10.2 Å apart. There, at one mean-value k-point, away from Γ, VASP relaxed eleven defect structures with PBEsol, and then, with r²SCAN+rVV10, the best at each charge that the defect held. A relaxation stops, often at its first step in the second functional, once it is predicted to gain under 4 meV more in the first or 8 meV in the second, and that gain is counted. One that runs out of steps may have up to 50 meV left. The size correction (after Kumagai and Oba) uses a static permittivity of 9.7 to 10.5 by axis, from our DFT code's perturbation theory with r²SCAN. That functional gives this crystal a direct gap of only 0.42 eV, so the permittivity is a rough one, from a coarse k-mesh that avoids the points of high symmetry.", "Only the nearest neighbours are listed, so longer bonds may be left out.", "A shallow level's depth isn't the hybrid's own, since the model takes its mass and permittivity from the study in r²SCAN.", "The remaining notes are on the crystal's structure and ground state.", "r²SCAN+rVV10 puts Cu's and Ag's filled d levels too high, so such a compound's gap is typically 0.6 to 1.1 eV too narrow, and can close."], "caution": "Some of these results are doubtful; see the notes after them.", "structure": {"cell": {"a": 13.861, "b": 4.132, "c": 5.985, "beta": 115.6}, "sites": [["Ag", "2a", 0, 0, 0], ["Zn", "2a", 0.3405, 0, 0.3465], ["In", "2a", 0.6696, 0, 0.6629], ["Se", "2a", 0.1792, 0, 0.9424], ["Se", "2a", 0.496, 0, 0.2661], ["Se", "2a", 0.8344, 0, 0.5642]], "relaxed_in": "r²SCAN+rVV10", "starting_structure": "a calculated one, made by putting other elements into a structure from the Materials Project or the Crystallography Open Database and relaxing it with the learned potential PET-OMat"}, "values": {"host_band_gap_eV": 0.95, "stable_charges": [1, 0], "transition_levels": [{"charges": "+1/0", "above_valence_band_eV": 0.94, "below_conduction_band_eV": 0.01, "kind": "shallow donor"}]}, "ground_state": {"method": "r²SCAN+rVV10", "program": "our DFT code", "energy_above_hull_meV_per_atom": 18, "magnetic_order": "none"}, "notes_on_the_results": {"notes": ["VASP then ran HSE06 on two of the defect's structures and on the perfect cell, with the atoms held. Those are the states that were stable in r²SCAN or might become so, and the hybrid hasn't tested any other charge. The valence-band top is the perfect cell's highest level, moved by r²SCAN's step from its k-point to the true top, and the gap of 1.0 eV is HSE06's by our DFT code.", "As the Fermi level rises through the gap, the defect's charge goes from +1 to 0. (+1/0) is shallow: no deeper state of its electron was found, and a hydrogen-like model with a calculated band mass of 0.1 free-electron masses binds it by roughly 0.014 eV. No negative state was found to be stable in the gap.", "Counting from the valence-band top, the study from r²SCAN+rVV10's energies, in the same gap, has (+1/0) shallow, about 0.014 eV from the conduction-band bottom by a hydrogen-like model.", "At a charge of +1, it has 4 Se at 2.37 to 2.43 Å, where Zn had 4 Se at 2.40 to 2.48 Å.", "In HSE06 some of the charge is in a band at a charge of 0, so that state is left out.", "These further numbers aren't settled. A state at a charge of 0 isn't counted, since some of the charge is in a band. If it is counted, then by HSE06's own states, at +1 and 0, (+1/0) lies 1.00 eV inside the conduction band. The energy of so spread an electron depends on the cell. At its one k-point, the perfect crystal's lowest empty level lies 1.30 eV above the conduction-band bottom, and the electron gains up to 0.11 eV by exchange with itself."]}, "run_times": {"this_property": ["Our DFT code, r²SCAN single point, 2 runs (6 atoms): 14 s (64 k-points) and 22 s (243 k-points) on 4 vCPUs (AMD EPYC).", "Our DFT code, r²SCAN single point with band energies (6 atoms, 144 k-points, bands at 283 k-points): 15 s on 16 vCPUs (AMD EPYC).", "Our DFT code, r²SCAN single point with band energies, 2 runs (6 atoms): 9 s (135 k-points, bands at 4 k-points) and 14 s (144 k-points, bands at 10 k-points) on 4 vCPUs (AMD EPYC).", "Our DFT code, HSE06 single point with band energies (6 atoms, 135 k-points, bands at 1 k-point): 85 s on 16 vCPUs (AMD EPYC).", "Our DFT code, HSE06 single point (6 atoms, 135 k-points): 72 s on 16 vCPUs (AMD EPYC).", "Our DFT code, r²SCAN DFPT permittivity and Born charges with their ground state (6 atoms, 48 k-points): 2.8 min on 4 vCPUs (AMD EPYC).", "Our DFT code, r²SCAN DFPT Γ-point phonons with their ground state (6 atoms, 48 k-points): 4.2 min on 16 vCPUs (AMD EPYC).", "pydefect, finite-size charge corrections, 14 runs: 2 to 3 s each on 4 vCPUs, summing to 35 s.", "Its runs, timed or not, include those on the perfect crystal, and the semilocal search for the defect's structures."]}}